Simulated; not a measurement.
{"formula": "BaAuGa", "space_group": "P-6m2", "property": "optical response and colour of a metal", "method": {"name": "r²SCAN", "program": "dft", "known_error": "In our tests on 21 metals, its reflectance near 633 nm missed the measured one by 4 percentage points in the median, but by 19 to 28 in copper, TiN and AuAl₂, and in an earlier test by 38 in VN."}, "notes": ["The spectrum is that of independent particles, without local fields or spin–orbit coupling. The free electrons' damping isn't calculated, but taken as 0.1 eV. The transitions between bands are smeared by 0.1 eV, and their lifetimes, which would smooth peaks and dips, are left out.", "A reflectance is a flat surface's at normal incidence, and the colour is that of its mirror reflection in daylight. They and ε are means over polarisations. The film is free-standing and has that mean ε, and the sunlight is AM1.5G. The sphere is far smaller than the wavelength, and a value for a range is a mean over photon energy.", "The lowest plasmon is taken as the first energy at which ε₁ rises through zero with an ε₂ under 2, or under 5 if that zero is sharp. The strongest peak of energy loss can lie far higher."], "caution": "Some of these results are doubtful; see the notes after them.", "structure": {"cell": {"a": 4.609, "c": 4.616}, "sites": [["Ba", "1a", 0, 0, 0], ["Au", "1d", "1/3", "2/3", 0.5], ["Ga", "1f", "2/3", "1/3", 0.5]], "relaxed_in": "r²SCAN", "starting_structure": "a calculated one from the Alexandria database"}, "values": {"unscreened_plasma_energy_of_free_electrons_eV": 4.03, "least_unscreened_plasma_energy_over_polarisations_eV": 2.09, "polarisation_of_plasmon_and_onset": "across c", "lowest_plasmon_eV": 7.85, "interband_onset_eV": null, "reflectance_percent": {"450 nm": 54, "550 nm": 57, "633 nm": 55, "650 nm": 57}, "permittivity_at_633_nm": {"ε1": -6.4, "ε2": 11}, "interband_ε2": {"0.5 eV": 32, "0.75 eV": 40, "1 eV": 30, "1.25 eV": 27, "1.5 eV": 23, "2 eV": 11, "3 eV": 2.4, "5 eV": 7.9}, "plasmonic_quality_−ε1/ε2_at_633_nm": 0.6, "colour_CIELAB": {"L*": 80, "a*": -3, "b*": 3, "C*": 4}, "sunlight_absorbed_by_an_opaque_piece_percent": 39, "daylight_through_a_10_nm_film_percent": 41, "width_of_hyperbolic_range_eV": 0.0, "absorption_of_a_small_sphere_in_water_um2_per_um3": {"400 to 700 nm": 38, "700 to 1350 nm": 7.1}, "mean_interband_ε2_from_800_to_2500_nm": 31}, "ground_state": {"method": "r²SCAN", "program": "dft", "energy_above_hull_meV_per_atom": 63, "magnetic_order": "antiferromagnetic"}, "notes_on_the_results": {"notes": ["The free electrons' plasma energy is 4.03 eV (4.7 across c and 2.1 along c). The plasmon is given for light polarised across c, where the crystal conducts best. That polarisation's ε₁ first rises through zero at 3.27 eV, but with an ε₂ of 3.6 that is too damped to count as a plasmon. With such a loss a zero counts only if its width is under a fifth of its energy, and this one's width is 1.73 eV. The lowest zero that is sharp, or has little loss, is the plasmon at 7.85 eV. By axis, the lowest plasmons are: 7.85 eV (a zero at 3.27 eV is too damped) across c and none under 8 eV (a zero at 0.30 eV is too damped) along c.", "Up to 8 eV, the mean ε₂ of the transitions between bands has local peaks of 8.0 at 5.1 eV and 3.2 at 7.5 eV. For light polarised across c, the ε₂ of the transitions between bands is already over 1 at 0.3 eV, the lowest energy that is looked at, so no onset is given. A clear window, in which it stays under 1 just above the plasmon, is looked for only where the plasmon lies under 5 eV.", "At 633 nm, by axis, ε is −9.1 + 14i across c and −1.1 + 4.7i along c. Depending on the polarisation, it reflects 64% across c and 36% along c, a contrast of 28 points.", "Between 0.5 and 5 eV, a small sphere of it in water absorbs with its most prominent peak at 2.95 eV, where its cross-section for each volume is 95 μm² per μm³ and ε is −3.4 + 2.4i for the polarisation that absorbs most. The sphere's plasmon needs ε₁ near −3.5 and a small ε₂.", "From 6.28 eV to 7.47 eV, ε₁ is negative for one polarisation and positive for another, and that is the widest of several such stretches. But to count as hyperbolic it has to be larger in size than ε₂ in both, and no such range is 0.05 eV wide. Within that stretch it comes nearest at 7.20 eV, where ε is −0.72 + 1.6i across c and 1.8 + 3.8i along c.", "r²SCAN puts the filled d bands of Au too high, so any transitions from them begin too low, in a true metal by some tenths of an eV. These are the figures of the magnetic order that is given, and can change much with that order. The plasma energy and colour can be far off if the moments are false. Its magnetic order, with its orbitals, has less symmetry than the structure, and so adds to any difference between polarisations. Domains, or warmth, would average that part out.", "The remaining notes are on the crystal's structure and ground state.", "The crystal lies 63 meV per atom above another structure of this formula, one from OQMD in space group P2_13.", "Only some starts reach its moments, and DFT often gives such a metal moments that the real one lacks, so this one's may not be real.", "In its magnetic order, a distortion strains the crystal by up to 0.2%, which is averaged out in the structure that is given."]}, "run_times": {"this_property": ["r²SCAN single point with independent-particle optics (6 atoms, 2,048 k-points, 100 bands, k·p interpolation between the k-points, spin-polarised): 1.8 min on 16 vCPUs (AMD EPYC)."]}}